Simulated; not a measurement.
{"subject": "Diffusion of one Co adatom on bare GaN(10-10)", "series": ["Adatoms on bare GaN(10-10), in which the adatom changes", "Co adatoms on bare faces of compounds and semiconductors, in which the substrate changes"], "substrate": "The cell has Ga₄₈N₄₈ and one adatom, in 10.85 × 10.35 Å at 118°, and is 24.6 Å high. The slab was cut from the bulk crystal, with 4 bilayers and a bare, relaxed back. The lowest 2 are held. Its lattice constants are r²SCAN+rVV10's. The clean slab was relaxed in each semilocal method, also from one random shake, which found nothing lower by over 0.02 eV.", "method": {"r²SCAN+rVV10": "Plane-wave PAW in the DFT code, with a cutoff of 510 eV (the middle of a smooth one), 2 × 2 k-points centred on Γ, Gaussian smearing of 0.01 eV extrapolated to zero, and a dipole correction. Spin is collinear, with a free moment. Each site and saddle is converged to 0.03 eV/Å on DFT's own forces, and each saddle's DFT curvature along its path is negative or nearly zero, unless a doubt says otherwise. Forces had an SCF tolerance of 1e-6 eV an atom, which is looser than the default. Each energy had the default, and the program's search for lower electronic states.", "rev-vdW-DF2": "Converged in the same way in the same cell, with a cutoff of 510 eV. r²SCAN+rVV10's points didn't give its barriers, so it had a search of its own, from those paths.", "PBEsol": "Converged in the same way in the same cell, with a cutoff of 510 eV. r²SCAN+rVV10's points didn't give its barriers, so it had a search of its own, from those paths.", "HSE06+D3(BJ)": "Single points on r²SCAN+rVV10's structures, at 510 eV, with the search for lower electronic states. D3 has its published weights, under which its coefficients can jump along a path, so the barriers are HSE06's without it. Only each route's highest saddle was repeated.", "search": "The learned potential PET-OMat-S v1.0.0, corrected to this case's 42 r²SCAN+rVV10 points, proposed the structures. From 18 unlike places it found 3 sites and traced 6 paths between sites. Exchange with the surface's atoms isn't covered. Every energy here is DFT's, but which sites a saddle joins, and the stability of each point in other directions, rest on that corrected potential. Further rounds let routes stop at minima beneath the surface that lie above the lowest site, but DFT converged no lower route, so the sites and routes are the earlier rounds'.", "left_out": "The energies have no zero-point or thermal part, and no spin–orbit coupling. The cell is neutral, and the surface has no defects but those named."}, "known_errors": ["Against 87 measured barriers on flat faces, mostly of metals, r²SCAN+rVV10's median error is 26% (0.08 eV), more often too high than too low, which misses our mark of 20%. Between cases that share an adatom or a substrate and differ by over 0.1 eV, it has the right order in 169 of 186 pairs, with a mean error of 47% of the mean difference. The measurements have errors too, and those of different laboratories sometimes differ severalfold. Only 9 of them aren't on metals (Ge(001), Si(001), TiO2(110), graphene), and there the median error is 31% (0.09 eV), or 26% in PBEsol.", "Against 26 measured adsorption energies of metal atoms, nearly all on metals, r²SCAN+rVV10's median error is 26% (0.53 eV; always guessing the measured median gives 15%), and it binds too strongly in 21. That misses our mark of 10%.", "A harder search from other starts, begun on another potential, was made for 19 random cases of this sort (4 slower ones, on the less symmetric faces above all, had not ended, and may do worse). It changed 1 of 18 barriers by over 0.03 eV (+0.12 eV), and 3 more had a value in only one of the searches. Rearranged structures are only met by chance, and it met one over 0.1 eV below the usual search's lowest in 4 of those cases. In one its lowest site was 0.1 eV (3%) lower.", "Thicker or wider slabs of this sort weren't tried with an adatom."], "meanings": "An adsorption energy is from the clean slab and the free atom, and is negative where the atom binds. A barrier for hopping is the highest saddle on the lowest route that was found from the adatom's lowest site to a copy of it, less that site's energy. A structure counts as rearranged, and not as a site, if an atom of the slab has left its place, or if the adatom lies over 2 Å below where it would touch the slab from above (by covalent radii).", "doubts": ["Some of these results are doubtful; see the notes after them."], "energies_eV": {"adsorption energy": {"r²SCAN+rVV10": -2.801, "rev-vdW-DF2": -2.761, "PBEsol": -3.177, "HSE06+D3(BJ)": -2.376}, "adsorption energy in the rearranged structure": {"r²SCAN+rVV10": -3.401}}, "not_found": ["The barrier for hopping in the easiest direction isn't given, as the searches disagree on the route. r²SCAN+rVV10's has its top at 0.45 eV, and at 0.50 in rev-vdW-DF2, whose own search found another at 0.33. Which of them is right wasn't settled.", "Nor is the barrier for hopping in any other direction."], "agreement_between_methods": ["The adsorption energy spans 0.801 eV among these 4 methods, or 29% of their mean size.", "They agree on the sign of each energy that more than one of them gives."], "sites_and_saddles_in_r²SCAN+rVV10": {"lowest site": {"nearest_neighbours_A": "1 N at 1.92, 1 Ga at 2.48", "height_over_the_clean_slab's_outermost_atom_A": 1.52, "most_displaced_atom_of_the_slab": "Ga, by 0.38 Å", "adatom's_Bader_charge_e": 0.36, "adatom's_Hirshfeld_moment_muB": 2.65, "cell's_moment_muB": 3.0, "highest_filled_and_lowest_empty_level_at_the_sampled_k_points_from_the_vacuum_eV": {"r²SCAN+rVV10": [-4.85, -3.71], "HSE06+D3(BJ)": [-4.92, -3.07]}, "atoms_around_the_adatom_A": "Co 0.00 0.00 0.00; N 0.58 -1.07 -1.48; Ga -0.98 1.80 -1.40; Ga -1.16 -1.28 -2.37; Ga 1.71 0.28 -2.37; N -2.04 0.43 -2.42; N 0.75 1.95 -2.42; Ga 1.46 -2.69 -1.75; N -2.20 -2.59 -1.51; N 3.37 0.43 -1.51; N -1.86 3.43 -1.50"}, "saddle of the hop in the easiest direction, whose barrier isn't given": {"energy_over_the_lowest_site_eV": 0.449, "nearest_neighbours_A": "1 N at 2.26, 1 N at 2.29, 1 Ga at 2.38, 1 N at 2.43, 1 Ga at 2.67, 1 Ga at 2.71", "height_over_the_clean_slab's_outermost_atom_A": 1.14, "most_displaced_atom_of_the_slab": "Ga, by 0.30 Å", "adatom's_Bader_charge_e": 0.41, "adatom's_Hirshfeld_moment_muB": 2.36, "cell's_moment_muB": 3.0, "highest_filled_and_lowest_empty_level_at_the_sampled_k_points_from_the_vacuum_eV": {"r²SCAN+rVV10": [-4.71, -4.06], "HSE06+D3(BJ)": [-4.7, -3.64]}, "adatom's_rough_share_of_the_motion_along_the_path": 0.83, "atoms_around_the_adatom_A": "Co 0.00 0.00 0.00; N 1.92 -0.46 -1.10; N -0.70 -1.88 -1.10; Ga 0.36 -0.72 -2.24; N -0.57 0.99 -2.15; Ga 0.41 2.37 -1.16; Ga -2.26 0.92 -1.17; Ga 3.11 0.85 -1.90; Ga 2.86 -2.04 -1.37; Ga -2.45 -2.18 -1.90; Ga 0.10 -3.53 -1.37; N 2.19 2.54 -1.98; N -3.37 -0.48 -1.98; N -0.41 4.02 -1.14"}, "saddle of the hop in another direction, whose barrier isn't given": {"energy_over_the_lowest_site_eV": 1.271, "nearest_neighbours_A": "2 Ga at 2.47", "height_over_the_clean_slab's_outermost_atom_A": 1.69, "most_displaced_atom_of_the_slab": "Ga, by 0.11 Å", "adatom's_Bader_charge_e": 0.21, "adatom's_Hirshfeld_moment_muB": 2.64, "cell's_moment_muB": 3.0, "highest_filled_and_lowest_empty_level_at_the_sampled_k_points_from_the_vacuum_eV": {"r²SCAN+rVV10": [-5.06, -4.2], "HSE06+D3(BJ)": [-5.06, -3.75]}, "adatom's_rough_share_of_the_motion_along_the_path": 0.97, "atoms_around_the_adatom_A": "Co 0.00 0.00 0.00; Ga -1.59 -0.42 -1.84; Ga 1.22 1.10 -1.84; N 0.19 -0.34 -2.62; N -2.45 1.19 -1.71; N 0.34 2.70 -1.71; Ga 1.11 -2.05 -2.51; N 0.02 -3.34 -1.69; N 2.80 -1.83 -1.69; Ga -1.35 2.49 -2.50; N -2.61 -1.86 -2.57; N 2.98 1.18 -2.57"}, "other site 1": {"energy_over_the_lowest_site_eV": 0.149, "nearest_neighbours_A": "2 N at 2.04, 2 Ga at 2.45, 1 Ga at 2.55", "height_over_the_clean_slab's_outermost_atom_A": 1.27, "most_displaced_atom_of_the_slab": "Ga, by 0.24 Å", "adatom's_Bader_charge_e": 0.46, "adatom's_Hirshfeld_moment_muB": 1.71, "cell's_moment_muB": 1.0, "highest_filled_and_lowest_empty_level_at_the_sampled_k_points_from_the_vacuum_eV": {"r²SCAN+rVV10": [-4.5, -3.91]}, "atoms_around_the_adatom_A": "Co 0.00 0.00 0.00; N 1.07 1.18 -1.27; N -1.57 -0.26 -1.27; Ga 2.00 -0.50 -1.33; Ga -0.67 -1.95 -1.32; Ga -0.56 1.03 -2.26; N 1.01 -1.87 -2.26; N -1.48 2.72 -2.20; Ga 2.24 2.48 -2.03; Ga -3.31 -0.53 -2.03; N -0.24 0.44 -4.07"}, "rearranged structure": {"energy_over_the_lowest_site_eV": -0.6, "nearest_neighbours_A": "1 N at 1.91, 2 N at 1.92, 1 Ga at 2.79", "height_over_the_clean_slab's_outermost_atom_A": -0.19, "most_displaced_atom_of_the_slab": "Ga, by 2.80 Å, with its neighbours 1 N at 1.92, 1 Co at 2.79 Å", "adatom's_Bader_charge_e": 1.04, "adatom's_Hirshfeld_moment_muB": 2.47, "cell's_moment_muB": 3.0, "highest_filled_and_lowest_empty_level_at_the_sampled_k_points_from_the_vacuum_eV": {"r²SCAN+rVV10": [-5.48, -3.77]}, "atoms_around_the_adatom_A": "Co 0.00 0.00 0.00; N -0.90 1.66 0.24; N 1.78 0.11 -0.71; N -1.06 -1.44 -0.71; Ga -0.84 1.55 2.16; Ga -1.34 -0.84 -2.57; Ga 1.44 0.67 -2.57; Ga -2.60 1.40 -0.65; Ga 0.24 2.94 -0.66; Ga 2.77 1.56 -0.06; Ga -0.12 -3.12 -0.60; Ga 2.68 -1.60 -0.60; Ga -2.82 -1.47 -0.06; N 1.58 -2.91 0.18; N -2.27 0.87 -2.53; N 0.50 2.38 -2.54; N 0.35 -0.65 -3.46; N 1.90 3.13 0.21; N -3.66 0.11 0.21"}}, "in_the_other_searches": {"rev-vdW-DF2": {"lowest site": {"nearest_neighbours_A": "2 N at 1.97, 2 Ga at 2.47, 1 Ga at 2.49", "size_of_the_adatom's_moment_muB": 1.49}, "saddle of the easiest hop": {"nearest_neighbours_A": "1 N at 1.83, 1 Ga at 2.32", "size_of_the_adatom's_moment_muB": 1.21}}, "PBEsol": {"lowest site": {"nearest_neighbours_A": "2 N at 1.93, 1 Ga at 2.41, 2 Ga at 2.44", "size_of_the_adatom's_moment_muB": 1.4}, "saddle of the easiest hop": {"nearest_neighbours_A": "1 N at 1.80, 1 Ga at 2.29", "size_of_the_adatom's_moment_muB": 1.18}}}, "clean_surface": {"band_edges_on_a_Γ_centred_2x2_mesh_from_the_vacuum_eV": {"r²SCAN+rVV10": [-5.87, -3.9], "HSE06+D3(BJ)": [-6.27, -3.46]}, "the_same_at_the_k_points_of_the_adatom's_runs,_which_can_miss_the_edges": {"r²SCAN+rVV10": [-5.87, -3.91], "HSE06+D3(BJ)": [-6.27, -3.46]}}, "free_atom": {"moment_muB": {"r²SCAN+rVV10": 3.0, "rev-vdW-DF2": 3.0, "PBEsol": 3.0, "HSE06+D3(BJ)": 3.0}}, "notes_on_the_results": {"doubts": ["The search met a structure in which the atom has gone beneath the surface, or displaced or reacted with its atoms, and which is 0.60 eV lower in r²SCAN+rVV10. So any barriers are those of a metastable adatom, and the barrier to that structure, which wasn't calculated, may be lower.", "In rev-vdW-DF2 and PBEsol the spin differs between a site and its saddle. The barrier assumes that it changes freely, and a crossing of the two states elsewhere on the path could lie higher.", "The methods give the adatom unlike spins at its lowest site, with 2.7 μB in r²SCAN+rVV10, 1.5 μB in rev-vdW-DF2, 1.4 μB in PBEsol and 2.8 μB in HSE06+D3(BJ)."]}, "run_times": ["r²SCAN+rVV10 relaxation of a clean slab (96 atoms): 100 s on 16 vCPUs (AMD EPYC).", "search for sites and paths on the learned potential PET-OMat-S v1.0.0 (97 atoms): 204 s on 8 vCPUs (AMD EPYC).", "r²SCAN+rVV10 single points that steer the search in the DFT code, 9 runs (97 atoms): 305 to 1,161 s each on 16 vCPUs (AMD EPYC 9755, AMD EPYC 9R45, Intel Xeon, Intel Xeon 6975P-C).", "search for sites and paths on the learned potential PET-OMat-S v1.0.0, corrected to the DFT points so far, 14 runs (97 atoms): 151 to 502 s each on 8 vCPUs (AMD EPYC, Intel Xeon).", "r²SCAN+rVV10 points that settle a minimum, and its search for lower states, in the DFT code, 3 runs (97 atoms): 724 to 1,780 s each on 16 vCPUs (AMD EPYC, Intel Xeon, Intel Xeon 6975P-C).", "r²SCAN+rVV10 points that settle a saddle, and its search for lower states, in the DFT code, 2 runs (97 atoms): 611 to 678 s each on 16 vCPUs (AMD EPYC, Intel Xeon).", "r²SCAN+rVV10 single point of a clean slab, with the search for lower states, in the DFT code (96 atoms): 75 s on 16 vCPUs (AMD EPYC).", "r²SCAN+rVV10 states of a free atom in the DFT code (1 atoms): 152 s on 8 vCPUs (AMD EPYC).", "r²SCAN+rVV10 single point of a clean slab, for its band edges, in the DFT code (96 atoms): 11 s on one H200.", "r²SCAN+rVV10 single points for the adatom's vibrations in the DFT code, 3 runs (97 atoms): 598 to 1,511 s each on 16 vCPUs (AMD EPYC, Intel Xeon).", "rev-vdW-DF2 relaxation of a clean slab, 2 runs (96 atoms): 28 to 140 s each on 16 vCPUs (AMD EPYC).", "rev-vdW-DF2 single point of a clean slab, with the search for lower states, in the DFT code (96 atoms): 91 s on 16 vCPUs (AMD EPYC).", "rev-vdW-DF2 states of a free atom in the DFT code (1 atoms): 67 s on 8 vCPUs (AMD EPYC).", "rev-vdW-DF2 points that settle a minimum, and its search for lower states, in the DFT code, 3 runs (97 atoms): 278 to 679 s each on 16 vCPUs (AMD EPYC, Intel Xeon).", "rev-vdW-DF2 points that settle a saddle, and its search for lower states, in the DFT code, 3 runs (97 atoms): 732 to 1,319 s each on 16 vCPUs (AMD EPYC, Intel Xeon).", "rev-vdW-DF2 single points that steer the search in the DFT code, 5 runs (97 atoms): 81 to 817 s each on 16 vCPUs (AMD EPYC, AMD EPYC 9755, Intel Xeon).", "PBEsol relaxation of a clean slab, 2 runs (96 atoms): 22 to 100 s each on 16 vCPUs (AMD EPYC).", "PBEsol single point of a clean slab, with the search for lower states, in the DFT code (96 atoms): 62 s on 16 vCPUs (AMD EPYC).", "PBEsol states of a free atom in the DFT code (1 atoms): 52 s on 8 vCPUs (AMD EPYC).", "PBEsol points that settle a minimum, and its search for lower states, in the DFT code, 3 runs (97 atoms): 326 to 841 s each on 16 vCPUs (AMD EPYC, Intel Xeon).", "PBEsol points that settle a saddle, and its search for lower states, in the DFT code, 3 runs (97 atoms): 305 to 521 s each on 16 vCPUs (AMD EPYC, Intel Xeon 6975P-C).", "PBEsol single points that steer the search in the DFT code, 4 runs (97 atoms): 123 to 334 s each on 16 vCPUs (AMD EPYC, Intel Xeon).", "HSE06+D3(BJ) single point of a clean slab, with the search for lower states, in the DFT code (96 atoms): 38 s on one H200.", "HSE06+D3(BJ) states of a free atom in the DFT code (1 atoms): 136 s on 8 vCPUs (AMD EPYC).", "HSE06+D3(BJ) single point of a clean slab, for its band edges, in the DFT code (96 atoms): 11 s on one H200.", "HSE06+D3(BJ) single points, with the search for lower states, in the DFT code (97 atoms): 9,839 s on 32 vCPUs (AMD EPYC 9755)."]}